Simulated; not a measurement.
{"formula": "CdC2O4·3H2O", "space_group": "P-1", "property": "electric field gradients and quadrupole couplings", "method": {"name": "r²SCAN+rVV10", "program": "dft", "known_error": "In our tests on 74 crystals, 83 quadrupole couplings of various elements lay typically 10% from the measured ones, and within 25% four times in five, though small ones can be far off."}, "notes": ["The gradients are for atoms at rest. Vzz is the tensor's principal value of largest size. A coupling is the size of eQVzz/h, for the isotope's tabulated quadrupole moment Q (Stone, IAEA, INDC(NDS)-0833, 2021). A site's number counts its element's sites in the structure's order.", "Our tests had no ²H. Where water or a CH₃, NH₃ or NH₄ group turns, a measured coupling is an average, and can be far smaller.", "The remaining notes are on the crystal's structure and ground state.", "The gap in r²SCAN+rVV10 is typically 20 to 30% too narrow, by our tests."], "caution": "Some of these results are doubtful; see the notes after them.", "values": {"sites": {"Cd": {"Vzz_1e21_V_per_m2": 3.26, "asymmetry": 0.45}, "H1": {"Vzz_1e21_V_per_m2": 3.96, "asymmetry": 0.09, "isotope": "2H", "quadrupole_coupling_size_MHz": 0.273, "highest_NQR_line_MHz": 0.211}, "H2": {"Vzz_1e21_V_per_m2": 3.01, "asymmetry": 0.1, "isotope": "2H", "quadrupole_coupling_size_MHz": 0.208, "highest_NQR_line_MHz": 0.161}, "H3": {"Vzz_1e21_V_per_m2": 3.01, "asymmetry": 0.12, "isotope": "2H", "quadrupole_coupling_size_MHz": 0.208, "highest_NQR_line_MHz": 0.162}, "H4": {"Vzz_1e21_V_per_m2": 3.39, "asymmetry": 0.14, "isotope": "2H", "quadrupole_coupling_size_MHz": 0.234, "highest_NQR_line_MHz": 0.184}, "H5": {"Vzz_1e21_V_per_m2": 3.13, "asymmetry": 0.1, "isotope": "2H", "quadrupole_coupling_size_MHz": 0.216, "highest_NQR_line_MHz": 0.167}, "H6": {"Vzz_1e21_V_per_m2": 3.86, "asymmetry": 0.12, "isotope": "2H", "quadrupole_coupling_size_MHz": 0.267, "highest_NQR_line_MHz": 0.208}, "C1": {"Vzz_1e21_V_per_m2": 3.77, "asymmetry": 0.29}, "C2": {"Vzz_1e21_V_per_m2": 3.73, "asymmetry": 0.32}, "O1": {"Vzz_1e21_V_per_m2": -11.2, "asymmetry": 0.69, "Vzz_axis": "at 89° to its shortest bond (to C)", "isotope": "17O", "quadrupole_coupling_size_MHz": 6.92, "highest_NQR_line_MHz": 1.93}, "O2": {"Vzz_1e21_V_per_m2": -11.0, "asymmetry": 0.66, "Vzz_axis": "at 90° to its shortest bond (to C)", "isotope": "17O", "quadrupole_coupling_size_MHz": 6.79, "highest_NQR_line_MHz": 1.9}, "O3": {"Vzz_1e21_V_per_m2": -12.9, "asymmetry": 0.8, "Vzz_axis": "at 84° to the line to its nearest atom, an H", "isotope": "17O", "quadrupole_coupling_size_MHz": 7.96, "highest_NQR_line_MHz": 2.18}, "O4": {"Vzz_1e21_V_per_m2": -10.7, "asymmetry": 0.82, "Vzz_axis": "at 89° to its shortest bond (to C)", "isotope": "17O", "quadrupole_coupling_size_MHz": 6.6, "highest_NQR_line_MHz": 1.8}, "O5": {"Vzz_1e21_V_per_m2": -10.2, "asymmetry": 0.98, "isotope": "17O", "quadrupole_coupling_size_MHz": 6.34, "highest_NQR_line_MHz": 1.68}, "O6": {"Vzz_1e21_V_per_m2": -13.6, "asymmetry": 0.79, "Vzz_axis": "at 88° to the line to its nearest atom, an H", "isotope": "17O", "quadrupole_coupling_size_MHz": 8.45, "highest_NQR_line_MHz": 2.31}, "O7": {"Vzz_1e21_V_per_m2": -11.3, "asymmetry": 0.57, "Vzz_axis": "at 88° to its shortest bond (to C)", "isotope": "17O", "quadrupole_coupling_size_MHz": 6.99, "highest_NQR_line_MHz": 1.98}}}, "structure": {"cell": {"a": 5.98, "b": 6.501, "c": 8.352, "alpha": 74.54, "beta": 73.57, "gamma": 80.73}, "sites": [["Cd", "2i", 0.0497, 0.2978, 0.2049], ["H", "2i", 0.0379, 0.8887, 0.1444], ["H", "2i", 0.2405, 0.0094, 0.5678], ["H", "2i", 0.2815, 0.9023, 0.1683], ["H", "2i", 0.388, 0.7619, 0.4148], ["H", "2i", 0.3968, 0.8386, 0.6808], ["H", "2i", 0.3986, 0.304, 0.7219], ["C", "2i", 0.0593, 0.3961, 0.5486], ["C", "2i", 0.4325, 0.584, 0.9414], ["O", "2i", 0.0875, 0.3937, 0.6928], ["O", "2i", 0.1183, 0.2424, 0.4771], ["O", "2i", 0.1581, 0.9867, 0.1135], ["O", "2i", 0.2214, 0.5566, 0.9622], ["O", "2i", 0.2867, 0.8551, 0.6087], ["O", "2i", 0.4318, 0.7232, 0.3034], ["O", "2i", 0.459, 0.2673, 0.1641]], "relaxed_in": "r²SCAN+rVV10", "starting_structure": "a calculated one from the Materials Project"}, "ground_state": {"method": "r²SCAN+rVV10", "program": "dft", "energy_above_hull_meV_per_atom": 37, "magnetic_order": "none"}, "notes_on_the_results": {"notes": ["By Löwdin's projections, O3's p orbital along the axis of Vzz holds 1.94 electrons, and the two across it 1.59 each on average; O6's p orbital along the axis of Vzz holds 1.94 electrons, and the two across it 1.57 each on average; O7's p orbital along the axis of Vzz holds 1.80 electrons, and the two across it 1.52 each on average. These counts move charge from anions to cations, so they compare only between sites with like neighbours, and to about 0.03 electron. In our tests such counts followed large changes of a gradient, but not always those of about 10%.", "Where the asymmetry is near 1, Vzz's sign and axis say little.", "The remaining notes are on the crystal's structure and ground state.", "The crystal's relaxation began in space group P1 with 32 atoms in the primitive cell, and ended within 0.03 Å of the higher symmetry of space group P-1."]}, "run_times": {"this_property": ["r²SCAN+rVV10 single point with electric field gradients (32 atoms, 140 k-points): 19 s on 16 vCPUs (AMD EPYC).", "r²SCAN+rVV10 single point (32 atoms, 140 k-points): 26 s on 16 vCPUs (AMD EPYC).", "Together these used 12 vCPU-minutes."]}}